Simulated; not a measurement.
{"step": "Al(CH3CH(CH3)O)I* → AlI* + CH3CH(CH3)O*", "face": "Al₃Ti(110)", "about": "Part of a network of reactions for the thermal atomic layer deposition of Al3Ti on itself. The slab was cut from the crystal at rev-vdW-DF2's lattice (a = 3.833, c = 8.610 Å), and is 8.1 Å thick, with its lowest 57% of atoms held and Al outermost. In rev-vdW-DF2 it had the lowest surface energy of 23 endings of 9 low-index faces that aren't polar, each in its smallest cell, at chemical potentials midway between those of the film's equilibria with its two neighbouring solids. In rev-vdW-DF2's tests of this slab with Cl, CO and an adatom, a finer k-mesh than the energies' moved an energy of adsorption by up to 0.03 eV (1.9%), a wider cell (where the site was the same) by 0.007 eV (0.5%), and more held layers by 0.07 eV (4.5%), where the percentages are of those energies' mean size.", "method": "Plane-wave PAW DFT in our DFT code. rev-vdW-DF2 made the structures and vibrations, from starts that learned potentials proposed, and r²SCAN+rVV10, optB88-vdW and RPBE are single points on those structures. optB88-vdW is close kin to rev-vdW-DF2, so their agreement shows little, and RPBE has no dispersion, so it binds large fragments too weakly. A star marks what is adsorbed. Each fragment is alone in its cell on a clean face, where a film that grows is crowded and rough. Energies are electronic, with no zero-point energy unless they say so. The slab is Al66Ti18, with its lowest 48 atoms held, in a cell of 1.40 nm² by 25 Å, with a dipole correction. Its k-mesh is 2×2 shifted for structures and 3×3 shifted for energies, which are extrapolated from a Gaussian smearing of 0.2 eV. Each energy had a search for lower electronic states. rev-vdW-DF2's also tested for a magnet, and the other methods have spin only where it found one. Wavenumbers are with the slab held still, so by the reduced mass the stretch of a bond to one of its atoms is too low, by up to about half where that atom is much the lighter. Reactants and products are each at their lowest found, and apart, from runs that aren't among those timed here. Atoms count as bonded within 1.22 times the sum of their covalent radii plus 0.1 Å, and hollows of different stacking aren't told apart.", "search": "The learned potential PET-MAD began 18 scans and 40 guesses with the bonds half made, and refined the lowest, which it also tried at 24 other places. Another learned potential climbed from 32 copies of the lowest tops. DFT tried 3 of the lowest paths, and a lower one may exist. Moves between sites and conformers are taken to be faster than the step. One calculator jumped between all these structures, which is the likely cause of any warning on its trajectory's energy.", "known_errors": ["Against 15 barriers of small molecules on Ru, Rh, Ir and NiAl, derived from measurements (three are those of functionals that match molecular beams, one of them RPBE), the mean absolute error was 0.41 eV (46% of the mean size) in rev-vdW-DF2, 0.50 (55%) in r²SCAN+rVV10, 0.35 (39%) in optB88-vdW and 0.16 (18%) in RPBE. On average rev-vdW-DF2 put the 7 from the gas 0.56 eV (77%) too low, the 5 splittings on the surface 0.29 eV (31%) too low and the 3 recombinations 0.28 eV (22%) too high. In rev-vdW-DF2, 29 differences between them of over 0.2 eV (0.87 on average) were 58% off, and 86% had the right sign. So rev-vdW-DF2 missed our pass mark (0.2 eV and 25%, with differences under 50% off and 85% right in sign). RPBE met it. Trends between faces are barely tested. No measured case had a halogen, a precursor or a large ligand, or was on Mo or a silicide.", "In all 26 whole reactions that were checked against tabulated enthalpies (of metal halides, carbonyls and RuO₄), all four methods put the way from the gaseous precursor to the film too far uphill, by a mean 1.6 to 1.9 eV a molecule (47% to 57% of the mean size). Their spread doesn't show this error, and how it's shared among the steps is unknown.", "A random 162 steps were searched again on PET-MAD alone, about three times as hard and from another seed. In rev-vdW-DF2 its top was over 0.1 eV lower (about 14% of a typical barrier) in 24, and that much higher in 11. Only 10 of the lower ones were converged saddles that lead to the products, and those were at most 0.5 eV lower.", "As a test of the program alone, VASP made r²SCAN+rVV10 single points on the same structures for 1099 steps of smaller fragments without spin. Its barriers differed from our DFT code's by a mean 0.004 eV (0.6% of their mean size), and by at most 0.03."], "outcome": "The top is a saddle that was converged on DFT's forces, with a negative curvature along its mode. DFT relaxations from its two sides gave the structures before and after it. Those could stop at 0.05 eV/Å, so either may be a shelf and no true minimum.", "top_above_the_reactants_eV": {"rev-vdW-DF2": 0.79, "r²SCAN+rVV10": 0.87, "optB88-vdW": 0.79, "RPBE": 0.85, "range": "0.08 eV, 10% of their mean size (0.08 eV without RPBE)"}, "reaction_energy_eV": {"rev-vdW-DF2": 0.53, "r²SCAN+rVV10": 0.55, "optB88-vdW": 0.56, "RPBE": 0.42, "range": "0.14 eV, 27% of their mean size (0.03 eV without RPBE)", "signs": "agree"}, "rates": {"about": "By transition-state theory, at kT/h over the highest in free energy of the top and the two sides, with no tunnelling, diffusion or count of equivalent paths. Where two fragments meet, a constant is per site, and is to be multiplied by both coverages. The adsorbate's atoms vibrate harmonically on a rigid slab, with imaginary modes and those under 50 cm⁻¹ raised to that, which understates the entropy of what is loosely bound.", "°C": [200, 300, 400], "forward": {"rev-vdW-DF2_zero_point_change_to_the_top_eV": -0.02, "rev-vdW-DF2_prefactor_over_the_top_at_300_°C_per_s": "3.1e+12", "log10_rate_constant_per_s": {"rev-vdW-DF2": [4.2, 5.7, 6.7], "r²SCAN+rVV10": [3.4, 5.0, 6.1], "optB88-vdW": [4.2, 5.7, 6.7], "RPBE": [3.6, 5.2, 6.3], "range": [0.8, 0.7, 0.6], "range_without_RPBE": [0.8, 0.7, 0.6]}}, "backward": {"rev-vdW-DF2_zero_point_change_to_the_top_eV": 0.0, "rev-vdW-DF2_prefactor_over_the_top_at_300_°C_per_s": "1.7e+12", "log10_rate_constant_per_s": {"rev-vdW-DF2": [9.5, 10.0, 10.3], "r²SCAN+rVV10": [8.9, 9.5, 9.9], "optB88-vdW": [9.7, 10.2, 10.5], "RPBE": [7.7, 8.5, 9.1], "range": [2.0, 1.7, 1.4], "range_without_RPBE": [0.8, 0.7, 0.6]}}}, "in_rev-vdW-DF2": {"apart": {"Al(CH3CH(CH3)O)I*": "Al to 4 Al and 1 Ti; O to 1 Al", "AlI*": "Al to 4 Al and 1 Ti", "CH3CH(CH3)O*": "O to 2 Al"}, "along_the_path": {"before": {"eV_against_the_top_on_the_structures_mesh": -0.78, "parting_Al1–O12_Å": 1.85, "bonded": "Al to 4 Al and 1 Ti; O to 1 Al"}, "top": {"eV_against_the_top_on_the_structures_mesh": 0.0, "parting_Al1–O12_Å": 3.12, "bonded": "Al to 3 Al and 1 Ti; O to 2 Al"}, "after": {"eV_against_the_top_on_the_structures_mesh": -0.33, "parting_Al1–O12_Å": 5.69, "bonded": "Al to 4 Al and 1 Ti; O to 2 Al"}}, "at_the_top": {"bonds_to_the_slab_Å": {"Al1–Al(s)": [2.58, 2.65, 2.69], "Al1–Ti(s)": [2.74], "O12–Al(s)": [1.88, 1.93]}, "own_bonds_Å": {"C2–C6": 1.52, "C6–C8": 1.52, "C6–O12": 1.47, "Al1–I13": 2.55}, "bader_charge_e": -1.57, "bader_charges_e": {"Al1": 0.11, "C2": 0.02, "C6": 0.44, "C8": 0.02, "O12": -1.47, "I13": -0.71}, "work_function_eV": {"clean": 4.3, "with_it": 4.17}, "d_band_centre_of_the_bonded_atoms_when_clean_eV": 1.23, "largest_move_of_a_slab_atom_Å": 0.33, "wavenumbers_cm-1": "17 26 41 53 71 81 104 114 186 238 246 254 315 365 389 416 522 798 894 905 915 1080 1126 1156 1320 1331 1349 1364 1422 1425 1438 1445 2925 2926 2939 2995 3000 3008 3020", "structure_Å": "Al1 0.00 0.00 1.08; C2 -2.85 2.17 3.50; H3 -3.83 2.46 3.08; H4 -2.88 2.36 4.58; H5 -2.70 1.09 3.34; C6 -1.73 2.97 2.86; H7 -0.76 2.66 3.29; C8 -1.90 4.47 3.04; H9 -1.08 5.02 2.55; H10 -1.89 4.73 4.11; H11 -2.86 4.81 2.61; O12 -1.66 2.63 1.44; I13 0.81 -0.06 3.49; Ti(s) -1.49 0.04 -1.23; Al(s) 1.26 0.03 -1.30; Al(s) -0.20 2.49 0.18; Al(s) -0.16 -2.31 -0.04; Al(s) -2.95 2.29 0.12"}}, "doubts": ["Some of these results are doubtful; see the notes after them."], "notes_on_the_results": {"doubts": ["On a rigid slab the saddle has no imaginary mode, so its lowest one is left out of the rates."]}, "run_times": ["a search for a fragment's poses with the learned potential PET-MAD (97 atoms): 799 s on 16 vCPUs (Intel Xeon).", "a search for a step's saddles with the learned potential PET-MAD (97 atoms): 1,543 s on 16 vCPUs (Intel Xeon).", "rev-vdW-DF2 search for a saddle and its ends in our DFT code, with the learned potential PET-MAD choosing the steps, 2 runs (97 atoms): 646 to 1,322 s each on 16 vCPUs (AMD EPYC, Intel Xeon).", "rev-vdW-DF2 relaxation of a slab in our DFT code (84 atoms): 22 s on 16 vCPUs (AMD EPYC).", "rev-vdW-DF2 single point on a slab in our DFT code, with a search for lower electronic states, 3 runs (84 to 97 atoms): 16 to 466 s each on 16 vCPUs (AMD EPYC, Intel Xeon).", "r²SCAN+rVV10 single point on a slab in our DFT code, with a search for lower electronic states, 2 runs (84 to 97 atoms): 87 to 162 s each on 16 vCPUs (AMD EPYC).", "optB88-vdW single point on a slab in our DFT code, with a search for lower electronic states, 2 runs (84 to 97 atoms): 23 to 38 s each on 16 vCPUs (AMD EPYC).", "RPBE single point on a slab in our DFT code, with a search for lower electronic states, 2 runs (84 to 97 atoms): 21 to 28 s each on 16 vCPUs (AMD EPYC).", "searches for saddles and their ends with a learned potential, and not DFT (97 atoms): 15 s on one shared H100.", "rev-vdW-DF2 force constants of an adsorbate by finite differences in our DFT code, 3 runs (97 atoms): 338 to 1,305 s each on 16 vCPUs (AMD EPYC, Intel Xeon)."]}